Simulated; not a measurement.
{"property": "capture of carriers at a defect's level", "host": "α-Al₂O₃", "formula": "Al2O3", "space_group": "R-3c", "defect": "C on a site of O next to Y on a site of Al", "symbol": "C_O–Y_Al", "level": "(+3/+2)", "method": "Every value is calculated by DFT, and not measured, in our plane-wave PAW DFT code. Each is under its method's name: the screened hybrid HSE06; DD-r²SCAN, which is r²SCAN with a share of 1/ε∞ = 0.322 of unscreened exact exchange; the middle-range hybrid HISS; or plain r²SCAN, whose gap is too narrow. The cell has 190 sites, on r²SCAN's lattice, with one mean-value k-point and smooth cutoffs centred on 510 eV (HSE06 and HISS) and 540 eV (DD-r²SCAN and r²SCAN). Each charge's start came from a search of many sites, shapes and spins in r²SCAN and HSE06, on an earlier build. HSE06 relaxed those starts. To find two states that a downhill path joins, one charge's structure is then given the other charge and relaxed. Each method relaxed both states at those spins, and followed each along the line through the minima, with closed shells kept unpolarised. Lower electronic states were searched for at both minima's structures, and not at the other points. The points take a looser SCF tolerance than the default, which moved a test's energy by under 0.2 meV. Where the carrier leaves its orbital on the defect, the difference of the two curves is extended as a straight line. Levels have Kumagai and Oba's correction (Phys. Rev. B 89, 195205), and count from that method's own band edges. The ions beyond the cell are added, as a second vibration that a point charge displaces, to the relaxation energies, Huang–Rhys factors, light, barriers and cross-sections. Cross-sections follow Alkauskas, Yan and Van de Walle (Phys. Rev. B 90, 075202), on each method's anharmonic curves. All take HSE06's electron–phonon coupling with the bands within 26 meV of the edge, uncorrected for the cell's charge, and a point charge's Sommerfeld factor at HSE06's harmonic mean mass. That analysis is by our own code. There is no spin–orbit coupling, dispersion term, vibrational entropy or narrowing of the gap by vibrations.", "lab_check": {"result": "This kind missed most of the marks that were set before it was compared with measurements. Only its levels passed. The figures are HSE06's, mostly for Si, Ge and GaN, and no gate oxide or silicon nitride was checked.", "levels": "Passed in HSE06 and DD-r²SCAN, and missed in the other two. 55 of 57 were found, and missed by 0.13 eV on average (10% of the gap), and by up to 0.67. DD-r²SCAN's missed by 0.13, HISS's by 0.18 and r²SCAN's by 0.28. Differences within a host missed by 0.14 eV, which is 90% of their mean size, though those over 0.2 eV had the right sign in 93% of pairs. The only three in oxides (Ga₂O₃ and ZnO) were all about 0.4 eV too shallow (34 to 71% of their depth). HSE06's gaps of GaN and AlN are 8% too narrow, and the other hybrids' 5 to 16% too wide. Oxides' gaps may be further off.", "relaxation_energies": "Missed. 20 were too large by 0.17 eV on average (53% of the measured mean), as an offset and not a factor, and the other hybrids' were larger still. In GaN about 0.07 eV of that comes from how the measured ones are defined. Changes within a host were good to 28%, and those over 0.1 eV had the right sign in 96% of pairs. Ten phonon energies were 37% too low, largely as they leave out the ions beyond the cell.", "light": "Missed. All 16 energies were too low, by 0.45 eV on average (17%; DD-r²SCAN's missed by 12% and HISS's by 11%) and by up to 1.3 in ZnO, though changes over 0.2 eV within a host all had the right sign. Ten widths in GaN were within 11% on average, but their order was unreliable.", "cross_sections": "Missed badly. 30 of 44 got a value. The 16 that release under three times their relaxation energy were off by a median factor of 10, and by up to 10⁵. The other 14 were off by a median factor of about 6,000, and by up to 10¹⁰ or more, nearly all too low, as were all 7 at attractive centres.", "barriers": "Missed. The cross-sections' own had a value for only 11, which missed by 0.02 eV on average, or as much as their size. Of the 16 classical barriers on the curves, 8 were under 0.1 eV, and the rest were 0.12 to 2.3 eV. So a high barrier or a small cross-section here doesn't show that the real capture is slow."}, "known_error": "A random sample, of 69 levels of 25 defects, was repeated in HSE06 in a cell about twice as large, at one k-point. In gaps over 2 eV the levels moved by 0.3% of the gap on average, the relaxation energies by 1.5% of their mean and the barriers by 5% of theirs. In narrower gaps those were 1.3%, 7% and 27%, the last mostly in a few cases. Cross-sections typically moved under twofold, but at worst by over 10⁵ (in Ge). By the later, fuller set of those repeats, about one in nine distances between the minima, and one in seven Huang–Rhys factors, moved by 10% or more. Searching 26 crossings in all coordinates changed their barriers by about 20% of their mean, and lowered 5 by over 0.1 eV. In a small cell, VASP's HSE06 repeated 172 sums of the two relaxation energies to 0.3% of their mean in the wider gaps, and to 0.5% in the narrower. In one more it ended in another electronic state, and was 55% higher. A barrier that rests on an extended curve is rough. Searching 61 defects again, with three times the random moves, found a lower state at 7 of their 183 stable charges (4%).", "definitions": "Q is the mass-weighted distance along the straight line from the higher charge's minimum (x = 0) to the lower's (x = 1). A charge's relaxation energy is its energy at the other's structure above its own minimum. Its phonon energy is from the cell's curvature along Q about that minimum, and its Huang–Rhys factor counts the phonons in its relaxation. A barrier on the curves is the least classical energy at which the two states meet, with the carrier at its band's edge. Tunnelling or a crossing off the line can make a real activation energy far lower, and a repulsive centre's field adds to it. Marcus's is (released − λ)²/4λ, for the mean relaxation energy λ, where the two are within twofold. A capture is inverted if it releases more than the final charge's relaxation energy. Light's energies are vertical ones, between the level and that band's edge. They're given where they lie in the gap and both charges keep the carrier on the defect, and don't show that it glows. A width is at half height, for a Gaussian. It takes one vibration along the line for all those in the cell, and so is narrower than they would give wherever soft and stiff ones both take part. A cross-section is for direct capture by many phonons alone, into one final structure, and is the coefficient over √(3kT/m), with the density-of-states mass. It leaves out capture through excited or hydrogen-like states, other vibrations, Auger capture and light, so a real one can be far larger. The carrier is taken to be in its band, though many oxides trap holes by themselves. A host's atom between the sites, with an empty site beside it, has sometimes just swung aside by about 1 Å, with its bonds whole. A small v is a vacancy.", "notes_with_values_in_HSE06_unless_they_name_another_method": ["Some of these results are doubtful; see the notes after them."], "band_gap_eV": {"HSE06": 8.11, "DD-r²SCAN": 10.15, "HISS": 9.45, "r²SCAN": 7.15}, "level_above_valence_band_eV": {"HSE06": 2.55, "DD-r²SCAN": 3.71, "HISS": 3.22, "r²SCAN": 1.79}, "distance_between_the_minima_u½Å": {"HSE06": 1.65, "DD-r²SCAN": 1.69, "HISS": 1.69, "r²SCAN": 1.65}, "longest_move_of_an_atom_Å": {"HSE06": 0.19, "DD-r²SCAN": 0.2, "HISS": 0.19, "r²SCAN": 0.2}, "part_of_each_relaxation_energy_from_ions_beyond_the_cell_eV": 0.39, "states": [{"charge": 3, "net_spin_μB": 1, "structure_in_HSE06": "One Y lies 0.62 Å from a 6-fold site of Al, with 9 O at 2.01 to 3.01 Å and 1 C at 2.31 Å. One C lies between the sites, with 2 O at 1.39 to 1.41 Å, 2 Al at 2.19 to 2.28 Å and 1 Y at 2.31 Å. A 4-fold site of O is empty, 1.68 Å from the Y and 1.34 Å from the C. Those two atoms are 2.31 Å apart.", "relaxation_energy_eV": {"HSE06": 1.63, "DD-r²SCAN": 1.76, "HISS": 1.76, "r²SCAN": 1.59}, "phonon_energy_meV": {"HSE06": 62, "DD-r²SCAN": 64, "HISS": 64, "r²SCAN": 62}, "Huang_Rhys_factor": {"HSE06": 23.0, "DD-r²SCAN": 25.0, "HISS": 25.0, "r²SCAN": 23.0}}, {"charge": 2, "net_spin_μB": 0, "structure_in_HSE06": "One Y lies 0.56 Å from a 6-fold site of Al, with 9 O at 2.02 to 2.99 Å and 1 C at 2.21 Å. One C lies between the sites, with 2 O at 1.47 to 1.54 Å, 2 Al at 2.07 to 2.08 Å and 1 Y at 2.21 Å. A 4-fold site of O is empty, 1.67 Å from the Y and 1.18 Å from the C. Those two atoms are 2.21 Å apart.", "relaxation_energy_eV": {"HSE06": 1.6, "DD-r²SCAN": 1.71, "HISS": 1.71, "r²SCAN": 1.59}, "phonon_energy_meV": {"HSE06": 61, "DD-r²SCAN": 63, "HISS": 63, "r²SCAN": 61}, "Huang_Rhys_factor": {"HSE06": 23.0, "DD-r²SCAN": 25.0, "HISS": 25.0, "r²SCAN": 23.0}}], "electron_capture": {"reaction": "C_O–Y_Al(+3) + e⁻ → C_O–Y_Al(+2)", "centre": "attractive", "energy_released_eV": {"HSE06": 5.56, "DD-r²SCAN": 6.44, "HISS": 6.22, "r²SCAN": 5.36}, "barrier_on_the_curves_eV": {"HSE06": "over 2.5", "DD-r²SCAN": "over 2.5", "HISS": "over 2.5", "r²SCAN": "over 2.5"}, "Marcus's_barrier_eV": {"HSE06": 2.41, "DD-r²SCAN": "over 2.5", "HISS": "over 2.5", "r²SCAN": 2.24}, "emitted_light_eV": {"HSE06": 3.96, "DD-r²SCAN": 4.73, "HISS": 4.51, "r²SCAN": 3.78}, "its_width_at_0_K_eV": {"HSE06": 0.79, "DD-r²SCAN": 0.82, "HISS": 0.82, "r²SCAN": 0.79}, "absorbed_light_that_frees_the_carrier_eV": {"HSE06": 7.19, "DD-r²SCAN": 8.2, "HISS": 7.98, "r²SCAN": 6.96}, "doubts_on_the_cross_section": "In HSE06 the capture releases over three times its relaxation energy, where one vibration gives far too little, and other routes usually take over. An attractive centre often captures much faster through its hydrogen-like states.", "direct_multiphonon_cross_section_at_300_K_cm²": {"HSE06": "under 1e-24", "DD-r²SCAN": "under 1e-24", "HISS": "under 1e-24", "r²SCAN": "under 1e-24"}, "in_HSE06": {"coupling_eV_per_u½Å": 0.0024, "coupling_taken_at": "C_O–Y_Al(+2)", "Sommerfeld_factor_at_300_K": 30.0}}, "hole_capture": {"reaction": "C_O–Y_Al(+2) + h⁺ → C_O–Y_Al(+3)", "centre": "repulsive", "energy_released_eV": {"HSE06": 2.55, "DD-r²SCAN": 3.71, "HISS": 3.22, "r²SCAN": 1.79}, "barrier_on_the_curves_eV": {"r²SCAN": 0.01}, "Marcus's_barrier_eV": {"HSE06": 0.14, "DD-r²SCAN": 0.56, "HISS": 0.32, "r²SCAN": 0.01}, "emitted_light_eV": {"HSE06": 0.92, "DD-r²SCAN": 1.95, "HISS": 1.47, "r²SCAN": 0.2}, "its_width_at_0_K_eV": {"DD-r²SCAN": 0.84, "HISS": 0.84}, "absorbed_light_that_frees_the_carrier_eV": {"HSE06": 4.15, "DD-r²SCAN": 5.42, "HISS": 4.94, "r²SCAN": 3.37}, "doubts_on_the_cross_section": "A point charge overstates the repulsion of so heavy or weakly screened a carrier.", "direct_multiphonon_cross_section_at_300_K_cm²": {"HSE06": 1.8e-23, "DD-r²SCAN": "under 1e-24", "HISS": "under 1e-24", "r²SCAN": 2.2e-22}, "in_HSE06": {"coupling_eV_per_u½Å": 0.0026, "coupling_taken_at": "C_O–Y_Al(+3)", "Sommerfeld_factor_at_300_K": 5.9e-06, "coefficient_at_300_K_cm³_per_s": 1.4e-16, "cross_section_cm²": {"150 K": "under 1e-24", "450 K": 1.4e-22}, "its_activation_energy_near_300_K_eV": 0.14}}, "agreement_between_methods": {"the_level_lies": {"in the gap's lower half": "HSE06, DD-r²SCAN, HISS and r²SCAN"}, "the_lower_barrier_on_the_curves_is": {"the hole's": "HSE06, DD-r²SCAN, HISS and r²SCAN"}, "the_electron's_capture_is": {"inverted": "HSE06, DD-r²SCAN, HISS and r²SCAN"}, "the_hole's_capture_is": {"inverted": "HSE06, DD-r²SCAN, HISS and r²SCAN"}, "range_of_λ_among_the_hybrids_as_percent_of_its_mean": 7}, "atoms_in_HSE06": {"orbital_that_takes_the_carrier": "By Löwdin's projections at x = 0.5 and one k-point, which can make like atoms differ, it has 53% on C1 (mostly p), 8% on Y1 (mostly d), 8% on O1 (mostly p) and 6% on O2 (mostly p), and 0% on the half of the atoms that is furthest from the defect.", "bonds_and_near_distances_that_change_most_Å_from_+3_to_+2": ["Al3–C1 2.275 → 2.079", "O2–C1 1.407 → 1.544", "Al1–C1 2.188 → 2.067", "O1–Al5 2.109 → 2.007", "O7–Y1 2.742 → 2.839", "O6–Y1 2.784 → 2.880"], "columns": "atom | place at x = 0, in Å from the defect's middle | move to x = 1, in Å | moments at x = 0 and 1, in μB | Bader charges likewise", "nearest_atoms": ["Y1 | 0.81 -0.96 0.20 | 0.01 0.03 -0.07 | 0.06 0.00 | 2.16 2.14", "C1 | -0.82 0.45 -0.63 | 0.11 0.09 0.12 | 0.48 0.00 | 0.34 -0.40", "O1 | -0.90 1.56 -1.46 | -0.05 0.08 0.01 | 0.10 0.00 | -1.48 -1.47", "O2 | -0.88 -0.68 -1.47 | 0.05 0.00 0.02 | 0.09 0.00 | -1.42 -1.39", "O3 | 2.79 -1.08 0.43 | 0.01 -0.01 0.01 | 0.00 0.00 | -1.62 -1.64", "O4 | -0.38 -2.62 0.45 | 0.01 0.02 0.01 | 0.00 0.00 | -1.64 -1.65", "Al1 | -1.86 0.37 1.29 | 0.00 0.01 -0.09 | 0.04 0.00 | 2.56 2.55", "Al2 | 0.76 1.90 1.86 | -0.01 -0.01 -0.03 | 0.00 0.00 | 2.57 2.57", "Al3 | 0.95 1.85 -0.96 | -0.04 -0.08 0.00 | 0.04 0.00 | 2.57 2.56", "Al4 | -1.78 0.39 -2.77 | 0.03 0.00 0.09 | 0.01 0.00 | 2.59 2.59", "O5 | 1.46 -2.21 -1.72 | 0.03 -0.02 -0.01 | 0.01 0.00 | -1.67 -1.68", "O6 | -0.88 -0.87 2.42 | -0.02 0.00 0.03 | 0.00 0.00 | -1.71 -1.72", "O7 | 1.45 -2.40 2.45 | 0.00 -0.02 0.02 | 0.00 0.00 | -1.71 -1.71", "Al5 | -1.68 3.18 -0.35 | 0.01 -0.01 -0.01 | 0.01 0.00 | 2.59 2.59"]}, "curves_in_HSE06": {"columns": "x | Q in u½Å | the cell's energy in eV above its own minimum, of C_O–Y_Al(+3) | of C_O–Y_Al(+2). Brackets mark a point that the curve leaves out, as one charge's electrons are changing their state there or before it, and a dash one that wasn't obtained.", "points": ["-1.41 | -2.32 | 2.604 | 6.706", "-1.04 | -1.71 | 1.404 | 4.872", "-0.68 | -1.13 | 0.603 | 3.361", "-0.33 | -0.55 | 0.143 | 2.130", "0.00 | 0.00 | 0.000 | 1.208", "0.25 | 0.41 | 0.079 | 0.683", "0.50 | 0.83 | 0.314 | 0.305", "0.75 | 1.24 | 0.701 | 0.077", "1.00 | 1.65 | 1.235 | 0.000", "1.34 | 2.21 | 2.180 | 0.142", "1.70 | 2.80 | 3.419 | 0.601", "2.06 | 3.41 | (4.610) | 1.400", "2.45 | 4.04 | – | 2.598"]}, "host_crystal": {"primitive_cell_Å": ["-4.7596 0.0000 0.0000", "2.3798 -4.1219 0.0000", "-2.3798 1.3740 4.3321"], "supercell_matrix": [[-2, -3, -1], [0, 2, -1], [3, 0, -1]], "nearest_image_Å": 12.7, "means_over_directions_in_r²SCAN": {"optical_permittivity": 3.1, "static_permittivity": 10.1, "mean_longitudinal_optical_phonon_meV": 108}, "masses_of_one_band_and_valley_in_HSE06": {"electron": {"density_of_states": 0.38, "harmonic_mean": 0.38}, "hole": {"density_of_states": 2.1, "harmonic_mean": 0.9}}}, "notes_on_the_results": {"notes_with_values_in_HSE06_unless_they_name_another_method": ["In C_O–Y_Al(+3), C has left its site.", "This C_O–Y_Al(+2) lies 0.08 eV above the lowest that was found at that charge, and so is metastable. The level between the two charges' lowest states is at 2.47 eV from the valence band's edge.", "In C_O–Y_Al(+2), C has left its site.", "The search for starts, in HSE06 or r²SCAN, met a state well under its own lowest C_O–Y_Al(+2), at this charge or another, in which the host had rearranged further or another defect had formed. That state wasn't taken as a start."]}, "run_times": ["HSE06 relaxation and search for lower electronic states in our DFT code, 4 runs (190 atoms): 19 to 29 s each on one H100.", "HSE06 in our DFT code: both charges' relaxations, the points of both curves, and the searches for lower electronic states (190 atoms): 160 s on one H100.", "HSE06 relaxation of the perfect supercell, and band edges in the primitive cell, in our DFT code (190 atoms): 22 s on one H200.", "HSE06 electron–phonon couplings with the band edges in our DFT code (190 atoms): 102 s on one H100.", "DD-r²SCAN in our DFT code: both charges' relaxations, the points of both curves, and the searches for lower electronic states (190 atoms): 197 s on one H100.", "DD-r²SCAN relaxation of the perfect supercell, and band edges in the primitive cell, in our DFT code (190 atoms): 14 s on one H200.", "HISS in our DFT code: both charges' relaxations, the points of both curves, and the searches for lower electronic states (190 atoms): 196 s on one H100.", "HISS relaxation of the perfect supercell, and band edges in the primitive cell, in our DFT code (190 atoms): 28 s on one H200.", "r²SCAN in our DFT code: both charges' relaxations, the points of both curves, and the searches for lower electronic states (190 atoms): 710 s on 32 vCPUs (AMD EPYC 9755).", "r²SCAN relaxation of the perfect supercell, and band edges in the primitive cell, in our DFT code (190 atoms): 12 s on 32 vCPUs (AMD EPYC)."]}